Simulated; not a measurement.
{"formula": "SnSbO4", "space_group": "I4_1md", "property": "Mössbauer parameters", "of": {"nucleus": "119Sn"}, "method": {"name": "r²SCAN", "program": "dft", "known_error": "In our tests its isomer shifts missed 27 measured ones by 0.12 mm/s on average, and its splittings were typically a quarter off, and too large for tin(II)."}, "notes": ["The parameters are for atoms at rest. Velocities are for the γ ray of 23.87 keV. The splitting has the sign of eQVzz, for the excited level's tabulated quadrupole moment Q of −132 mb (Stone, IAEA, INDC(NDS)-0833, 2021).", "The isomer shift is against CaSnO₃ or SnO₂, from the density at the nucleus by a straight line that is fitted to the measured shifts of 27 sites. How well it ranks similar crystals hasn't been tested.", "Spin–orbit coupling is left out, which can move the gradients at and beside Sn and Sb. In our tests it moved some heavy elements' by next to nothing, and Bi's in Bi₂Se₃ by over half."], "caution": "The crystal's structure or ground state is in some doubt; see the notes after the results.", "structure": {"cell": {"a": 6.863, "c": 6.545}, "sites": [["Sn", "4a", 0, 0, 0], ["Sb", "4a", 0, 0, 0.4996], ["O", "8b", 0, 0.1925, 0.2472], ["O", "8b", 0, 0.1949, 0.753]], "relaxed_in": "r²SCAN", "starting_structure": "a calculated one from the Alexandria database"}, "values": {"sites": {"Sn": {"isomer_shift_mm_per_s": 0.38, "quadrupole_splitting_mm_per_s": 0.5, "Vzz_1e21_V_per_m2": -5.54, "asymmetry": 0.77, "Vzz_axis": "along c"}}}, "ground_state": {"method": "r²SCAN", "program": "dft", "energy_above_hull_meV_per_atom": 154, "magnetic_order": "none"}, "notes_on_the_results": {"notes": ["By Löwdin's projections, Sn's valence shell holds 0.90 s and 1.43 p electrons, of which the p orbital along the axis of Vzz holds 0.48 electrons, and the two across it 0.48 each on average. These counts move charge from anions to cations, so they compare only between sites with like neighbours, and to about 0.03 electron. In our tests an imbalance of under 0.2 electron followed the gradient poorly. In a few test crystals an s electron was worth about +3.6 mm/s of shift, and a p electron −0.4.", "The remaining notes are on the crystal's structure and ground state.", "By the formula's charges, its Sb has a partly filled s shell, so in the real crystal those ions may split into two valences and open a gap. In our tests BaBiO₃, SrBiO₃ and BiO₂ were metals with one Bi site, but had gaps in lower forms with two."]}, "run_times": {"this_property": ["r²SCAN single point with electric field gradients (12 atoms, 11×11×11 k-mesh): 7 s on 16 vCPUs (AMD EPYC).", "r²SCAN single point with electric field gradients (12 atoms, 576 k-points): 32 s on 4 vCPUs (Intel Xeon).", "r²SCAN single point (12 atoms, 576 k-points): 47 s on 4 vCPUs (Intel Xeon).", "Together these used 7.1 vCPU-minutes."]}}